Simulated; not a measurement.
{"formula": "La3NTe3", "space_group": "C2/m", "property": "electric field gradients and quadrupole couplings", "method": {"name": "r²SCAN+rVV10", "program": "dft", "known_error": "In our tests on 74 crystals, 83 quadrupole couplings of various elements lay typically 10% from the measured ones, and within 25% four times in five, though small ones can be far off."}, "notes": ["The gradients are for atoms at rest. Vzz is the tensor's principal value of largest size. A coupling is the size of eQVzz/h, for the isotope's tabulated quadrupole moment Q (Stone, IAEA, INDC(NDS)-0833, 2021). A site's number counts its element's sites in the structure's order.", "Spin–orbit coupling is left out, which can move the gradients at and beside Te. In our tests it moved some heavy elements' by next to nothing, and Bi's in Bi₂Se₃ by over half.", "The remaining notes are on the crystal's structure and ground state.", "The gap in r²SCAN+rVV10 is typically 20 to 30% too narrow, by our tests."], "structure": {"cell": {"a": 8.797, "b": 13.007, "c": 7.905, "beta": 102.78}, "sites": [["La", "4i", 0.1031, 0, 0.3371], ["La", "8j", 0.2049, 0.3555, 0.2197], ["N", "4i", 0.1691, 0, 0.6508], ["Te", "4g", 0, 0.1633, 0], ["Te", "4h", 0, 0.2525, 0.5], ["Te", "4i", 0.3895, 0, 0.1541]], "relaxed_in": "r²SCAN+rVV10", "starting_structure": "a calculated one from the Alexandria database"}, "values": {"sites": {"La1": {"Vzz_1e21_V_per_m2": 23.0, "asymmetry": 0.69, "isotope": "139La", "quadrupole_coupling_size_MHz": 115, "highest_NQR_line_MHz": 23.3}, "La2": {"Vzz_1e21_V_per_m2": -16.4, "asymmetry": 0.4, "isotope": "139La", "quadrupole_coupling_size_MHz": 81.8, "highest_NQR_line_MHz": 17.2}, "N": {"Vzz_1e21_V_per_m2": 1.23, "asymmetry": 0.48, "Vzz_axis": "at 86° to its shortest bond (to La)", "isotope": "14N", "quadrupole_coupling_size_MHz": 0.609, "highest_NQR_line_MHz": 0.53}, "Te1": {"Vzz_1e21_V_per_m2": 6.49, "asymmetry": 0.11}, "Te2": {"Vzz_1e21_V_per_m2": -6.66, "asymmetry": 0.21}, "Te3": {"Vzz_1e21_V_per_m2": -11.4, "asymmetry": 0.07}}}, "ground_state": {"method": "r²SCAN+rVV10", "program": "dft", "energy_above_hull_meV_per_atom": 32, "magnetic_order": "none"}, "notes_on_the_results": {"notes": ["By Löwdin's projections, N's p orbital along the axis of Vzz holds 1.36 electrons, and the two across it 1.36 each on average. These counts move charge from anions to cations, so they compare only between sites with like neighbours, and to about 0.03 electron. In our tests an imbalance of under 0.2 electron followed the gradient poorly."]}, "run_times": {"this_property": ["r²SCAN+rVV10 single point with electric field gradients (14 atoms, 84 k-points): 15 s on 16 vCPUs (AMD EPYC).", "r²SCAN+rVV10 single point (14 atoms, 84 k-points): 20 s on 16 vCPUs (AMD EPYC).", "Together these used 9.3 vCPU-minutes."]}}